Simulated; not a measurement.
{"formula": "Ba4PI2Br", "space_group": "P2/m", "property": "plasma frequency and Fermi velocity", "method": {"name": "r²SCAN+rVV10", "program": "The DFT code and BoltzTraP2 26.3.1", "known_error": "In our tests on 28 metals, its plasma frequencies missed the measured ones by 13% in the median and were mostly too high, most of all in the magnets Fe and FeSn, at 1.7 and 2.6 times the measured."}, "notes": ["BoltzTraP2 interpolated the bands from 1373 irreducible k-points. The sums over the Fermi surface are at 300 K, without spin–orbit coupling. The plasma frequency is Drude's, unscreened. All electrons are taken to have one mean free path λ, which isn't calculated. Correlations that make electrons heavier are left out."], "values": {"plasma_frequency_eV": 2.73, "rms_fermi_velocity_1e5_m_per_s": 5.06, "resistivity_times_mean_free_path_1e-16_ohm_m2": 36.1, "lowest_plasma_frequency_eV": 2.53, "highest_plasma_frequency_eV": 2.96, "resistivity_times_mean_free_path_along_best_axis_1e-16_ohm_m2": 30.5, "resistivity_times_mean_free_path_along_worst_axis_1e-16_ohm_m2": 40.1}, "structure": {"cell": {"a": 8.159, "b": 4.702, "c": 8.496, "beta": 108.47}, "sites": [["Ba", "2m", 0.242, 0, 0.7787], ["Ba", "2n", 0.222, 0.5, 0.2115], ["P", "1a", 0, 0, 0], ["I", "1f", 0, 0.5, 0.5], ["I", "1g", 0.5, 0, 0.5], ["Br", "1e", 0.5, 0.5, 0]], "relaxed_in": "r²SCAN+rVV10", "starting_structure": "a calculated one from the Alexandria database"}, "ground_state": {"method": "r²SCAN+rVV10", "program": "dft", "energy_above_hull_meV_per_atom": 16, "magnetic_order": "none"}, "notes_on_the_results": {"notes": ["The plasma frequency is 2.96 eV at 8° from the normal to the bc plane, 2.66 along b and 2.53 at 8° from c, with a root mean square of 2.73. On their own k-mesh, these sums have 0.43 states per eV and atom at the Fermi level.", "The resistivity times λ is 30.5 × 10⁻¹⁶ Ω m² normal to the bc plane, 39.4 along b and 40.1 along c, with a harmonic mean of 36.1."]}, "run_times": {"this_property": ["r²SCAN+rVV10 single point with band energies, 7 runs (8 atoms, 144 k-points): from 7 s (bands at 200 k-points) to 60 s (bands at 1,373 k-points) on 16 vCPUs, summing to 3.4 min.", "BoltzTraP2, band interpolation and Boltzmann transport, 4 runs (8 atoms): from 3 s (3 bands, 75 irreducible k-points) to 7 s (4 bands, 1,373 irreducible k-points) on 4 vCPUs, summing to 17 s.", "Together these used 55 vCPU-minutes."]}}